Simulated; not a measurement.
{"formula": "LaPO4", "space_group": "P2_1/c", "property": "the electronic and static permittivities, Born charges and optical vibrations at Γ", "method": {"name": "the dielectric response, starting from the crystal as relaxed in PBE0", "program": "our DFT code", "run_in": "PBE0", "as_run": ["Our DFT code calculated the response to a field and the vibrations at Γ by perturbation theory in PBE0, for the relaxed crystal. The force constants come from a coarser k-mesh than usual, and are corrected by the change that r²SCAN shows between the two."], "by_quantity": ["birefringence: PBE0, of the electrons alone, at long wavelengths; in size", "refractive index: PBE0, of the electrons alone, at long wavelengths"], "in_general": "Perturbation theory gives the electronic permittivity and, except in most magnets, the Born charges. Where it can't take the ground state's functional, another stands in. Harmonic vibrations give the ions' part. Against measurements, r²SCAN's electronic permittivity was typically 5% off (HSE06's 2%), at worst 31% high or 66% low, and the top frequency 3%. Across 120 crystals, r²SCAN's static permittivity was typically 4% off below 20, and 21% above. Our DFT code gives the electrons' response and force constants. A repeat uses VASP. Our own scripts take slopes where runs give only forces or Berry phases, impose symmetry and sum rules, find the modes, and apply Gonze and Lee's formulas."}, "notes": ["Our DFT code calculated the response to a field and the vibrations at Γ by perturbation theory in PBE0, for the relaxed crystal. The force constants come from a coarser k-mesh than usual, and are corrected by the change that r²SCAN shows between the two."], "values": {"electronic_permittivity": 3.16, "static_permittivity": 11.9, "refractive_index": 1.778, "birefringence": 0.058, "lowest_optical_vibration_at_Γ_in_cm⁻¹": 86, "highest_vibration_at_Γ_without_the_longitudinal_shift_in_cm⁻¹": 1105, "highest_vibration_at_Γ_with_the_longitudinal_shift_in_cm⁻¹": 1183}, "structure": {"cell": {"a": 6.498, "b": 7.1, "c": 8.274, "beta": 126.06}, "sites": [["La", "4e", 0.1857, 0.1591, 0.2845], ["P", "4e", 0.3061, 0.6623, 0.1954], ["O", "4e", 0.1163, 0.6713, 0.619], ["O", "4e", 0.1927, 0.5071, 0.25], ["O", "4e", 0.3313, 0.6046, 0.0286], ["O", "4e", 0.4221, 0.2138, 0.1298]], "relaxed_in": "PBE0", "starting_structure": "a measured one from the Crystallography Open Database"}, "notes_on_the_results": {"notes": ["Electronic permittivity ε∞, with the ions held: 3.09 along b, and from 3.10 to 3.30 in the plane of a and c, with a mean of 3.16. Well below the gap and above the vibrations, the mean gives a refractive index of 1.778, and the birefringence is 0.058.", "Born charges in e, as means over directions: La +4.20, P +3.60 (principal values +3.28, +3.39 and +4.13), O1 −1.96 (principal values −2.58, −1.76 and −1.55), O2 −1.96 (principal values −2.87, −1.94 and −1.06), O3 −1.95 (principal values −2.75, −1.87 and −1.24), O4 −1.93 (principal values −2.77, −1.97 and −1.04).", "Static permittivity, with the ions free and the cell held: 11.1 along b, and from 11.6 to 12.9 in the plane of a and c, with a mean of 11.9. Of the 8.70 that the ions add to the mean, 1.75 comes from the vibration at 196 cm⁻¹ (kinetic energy 48% O and 46% La), 1.20 from that at 170 cm⁻¹ (71% O and 21% La) and 1.17 from that at 149 cm⁻¹ (70% O, 19% La and 11% P). The lowest vibration that adds 0.1 or more is at 90 cm⁻¹ (81% La and 14% O), and adds 0.17. The polar vibrations' mean frequency, weighted by what each adds and taken over inverse squares, is 174 cm⁻¹.", "Optical vibrations at Γ, without the longitudinal shift, run from 86 to 1105 cm⁻¹, and number 69. The lowest one's kinetic energy is 81% La and 13% O, and the highest one's 57% O and 43% P. With the field that a long polar wave brings, the highest frequency in any direction is 1183 cm⁻¹."]}, "run_times": {"this_calculation": ["Our DFT code, PBE0 DFPT Γ-point phonons with their ground state (24 atoms, 12 k-points): 44 min on 16 vCPUs (AMD EPYC).", "Our DFT code, r²SCAN DFPT Γ-point phonons with their ground state, 2 runs (24 atoms): 7.2 min (12 k-points) and 25 min (36 k-points) on 16 vCPUs (Intel Xeon).", "Our DFT code, PBE0 single point (24 atoms, 8 k-points): 55 s on 16 vCPUs (Intel Xeon).", "Our DFT code, PBE0 DFPT permittivity and Born charges with their ground state (24 atoms, 8 k-points): 2.5 min on 16 vCPUs (Intel Xeon).", "Together these used 21 vCPU-hours."]}}